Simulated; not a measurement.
{"formula": "LiBa2B5O10", "space_group": "P2_1/m", "property": "spin–orbit splittings at the band edges", "method": {"name": "r²SCAN with spin–orbit coupling", "program": "dft", "known_error": "In our tests on 11 semiconductors with no atom heavier than tellurium, r²SCAN's split-off energies were typically 5% under the measured ones (in Carrier and Wei, arXiv:cond-mat/0403409), while its gaps are usually too narrow, and its spin splittings have had only one test against measurement (Sakano et al., arXiv:1205.3005)."}, "notes": ["The bands, and so the gap, were made self-consistent with spin–orbit coupling, with no atom moved.", "The crystal has an inversion, which with time reversal keeps every level twofold, so no band's spins are split.", "Coordinates of k are in the reciprocal axes of the conventional cell.", "The remaining notes are on the crystal's structure and ground state.", "The gap in r²SCAN is typically 20 to 30% too narrow, by our tests."], "values": {"r²SCAN_gap_without_the_coupling_eV": 5.52, "r²SCAN_gap_with_the_coupling_eV": 5.52, "valence_top_at": "near k = (0.42, 0, −0.12)", "conduction_bottom_at": "Γ", "valence_spin_splitting_meV": 0, "valence_spin_splitting_coefficient_α_eV_Å": 0, "conduction_spin_splitting_meV": 0, "conduction_spin_splitting_coefficient_α_eV_Å": 0}, "structure": {"cell": {"a": 4.416, "b": 14.581, "c": 6.719, "beta": 104.31}, "sites": [["Li", "2e", 0.0125, 0.25, 0.0229], ["Ba", "4f", 0.3338, 0.5885, 0.6966], ["B", "2e", 0.2334, 0.25, 0.4974], ["B", "4f", 0.0484, 0.5796, 0.1779], ["B", "4f", 0.44, 0.1637, 0.8239], ["O", "2e", 0.0529, 0.25, 0.3053], ["O", "2e", 0.3775, 0.25, 0.9167], ["O", "4f", 0.1715, 0.5131, 0.3096], ["O", "4f", 0.2201, 0.6454, 0.1052], ["O", "4f", 0.2779, 0.0868, 0.8973], ["O", "4f", 0.3319, 0.1678, 0.5974]], "relaxed_in": "r²SCAN", "starting_structure": "a calculated one from the Materials Project"}, "ground_state": {"method": "r²SCAN", "program": "dft", "energy_above_hull_meV_per_atom": 0, "magnetic_order": "none"}, "notes_on_the_results": {"notes": ["Without the coupling, neither edge is a threefold level that lies clear of the other bands, so no split-off energy is given."]}, "run_times": {"this_property": ["r²SCAN+SOC single point with band energies (36 atoms, 24 k-points, with a search for the band edges over many further k-points): 27 s on 16 vCPUs (AMD EPYC)."]}}